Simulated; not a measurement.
{"series": "added HBr, on bare α-Al₂O₃(1-102)", "what_changes": "the coverage", "about": "These values are gathered from the members' own records, and the series may have further members that aren't given here. A pair of members is compared in the methods that have both. The methods disagree on it if two put it in opposite orders, each by more than any stated margin, and it's otherwise too close to tell if one is within that margin. Signs are counted likewise. A percentage is null where the mean size is within the margin. Agreement between methods doesn't show that they're right.", "quantities": [{"quantity": "the mean energy of HBr(g) → HBr(surface, split or whole), in eV", "methods_and_checks": ["r²SCAN+rVV10, on the lowest structures that a search on learned potentials and DFT's relaxations found. A mean or a change counts from the starting surface. RPBE, rev-vdW-DF2 and HSE06 are single points on the r²SCAN+rVV10 structures and lattice, and of those only rev-vdW-DF2 has dispersion. The cell keeps the untreated lattice, so a modified layer can be strained. Energies have no zero-point, thermal or spin–orbit terms, and none is a barrier. These values haven't been checked against measurements."], "members": [{"member": "0.8 per nm², or 1/5 for each (1×1) cell of the unreconstructed face", "note": "The added atoms lie on the surface, and break none of its back bonds. Still whole: 0 of the 1 HBr.", "r²SCAN+rVV10": -2.05, "RPBE": -1.41, "rev-vdW-DF2": -1.85, "HSE06": -1.76}, {"member": "1.6 per nm², or 2/5 for each (1×1) cell of the unreconstructed face", "note": "The added atoms lie on the surface, and break none of its back bonds. Still whole: 0 of the 2 HBr.", "r²SCAN+rVV10": -2.07, "RPBE": -1.41, "rev-vdW-DF2": -1.87, "HSE06": -1.77}, {"member": "4.1 per nm², or 1 for each (1×1) cell of the unreconstructed face", "note": "The added atoms lie on the surface, and break none of its back bonds. Still whole: 0 of the 5 HBr.", "r²SCAN+rVV10": -2.05, "RPBE": -1.33, "rev-vdW-DF2": -1.85, "HSE06": -1.71}, {"member": "6.6 per nm², or 8/5 for each (1×1) cell of the unreconstructed face", "note": "Back bonds broken in the cell: 4. Added atoms that lie beneath a neighbour, other than H on N, O or a halogen: 0. Atoms other than H, N, O, S and halogens that lie over 1.2 Å from the starting places that they best match: 1 Al (up to 2.6 Å; 1 lifted by over 1.5 Å, and at most 2.0). Still whole: 0 of the 8 HBr.", "r²SCAN+rVV10": -1.73, "RPBE": -0.99, "rev-vdW-DF2": -1.55, "HSE06": -1.39}, {"member": "8.2 per nm², or 2 for each (1×1) cell of the unreconstructed face", "note": "Back bonds broken in the cell: 5. Added atoms that lie beneath a neighbour, other than H on N, O or a halogen: 1. Atoms other than H, N, O, S and halogens that lie over 1.2 Å from the starting places that they best match: 1 Al (up to 5.8 Å; 1 lifted by over 1.5 Å, and at most 4.8). Still whole: 0 of the 10 HBr.", "r²SCAN+rVV10": -1.5, "RPBE": -0.84, "rev-vdW-DF2": -1.33, "HSE06": -1.2}, {"member": "12.3 per nm², or 3 for each (1×1) cell of the unreconstructed face", "note": "Back bonds broken in the cell: 5. Added atoms that lie beneath a neighbour, other than H on N, O or a halogen: 1. Atoms other than H, N, O, S and halogens that lie over 1.2 Å from the starting places that they best match: 1 Al (up to 5.8 Å; 1 lifted by over 1.5 Å, and at most 4.8). Still whole: 5 of the 15 HBr.", "r²SCAN+rVV10": -1.1, "RPBE": -0.54, "rev-vdW-DF2": -0.98, "HSE06": -0.83}], "agreement": {"margin": 0.03, "all methods": {"on_each_member's_sign": {"agree": 6, "disagree": 0}, "on_each_pair's_order": {"agree": 12, "disagree": 0, "too_close_to_tell": 3}}, "RPBE against r²SCAN+rVV10": {"on_each_member's_sign": {"agree": 6, "disagree": 0}, "on_each_pair's_order": {"agree": 12, "disagree": 0, "too_close_to_tell": 3}, "mean_difference": 0.663, "mean_absolute_difference_as_percent_of_the_mean_size": 37.9, "mean_absolute_difference_in_changes_between_members_as_percent_of_their_mean_size": 16.7}, "rev-vdW-DF2 against r²SCAN+rVV10": {"on_each_member's_sign": {"agree": 6, "disagree": 0}, "on_each_pair's_order": {"agree": 12, "disagree": 0, "too_close_to_tell": 3}, "mean_difference": 0.178, "mean_absolute_difference_as_percent_of_the_mean_size": 10.2, "mean_absolute_difference_in_changes_between_members_as_percent_of_their_mean_size": 7.5}, "HSE06 against r²SCAN+rVV10": {"on_each_member's_sign": {"agree": 6, "disagree": 0}, "on_each_pair's_order": {"agree": 12, "disagree": 0, "too_close_to_tell": 3}, "mean_difference": 0.307, "mean_absolute_difference_as_percent_of_the_mean_size": 17.5, "mean_absolute_difference_in_changes_between_members_as_percent_of_their_mean_size": 7.3}}}, {"quantity": "the rise of the vacuum level over the slab's inside, in eV", "methods_and_checks": [{"for": ["0.8 per nm², or 1/5 for each (1×1) cell of the unreconstructed face", "1.6 per nm², or 2/5 for each (1×1) cell of the unreconstructed face", "4.1 per nm², or 1 for each (1×1) cell of the unreconstructed face"], "about": "r²SCAN+rVV10, on the lowest structures that a search on learned potentials and DFT's relaxations found. A mean or a change counts from the starting surface. RPBE, rev-vdW-DF2 and HSE06 are single points on the r²SCAN+rVV10 structures and lattice, and of those only rev-vdW-DF2 has dispersion. The cell keeps the untreated lattice, so a modified layer can be strained. Energies have no zero-point, thermal or spin–orbit terms, and none is a barrier. These values haven't been checked against measurements."}, {"for": ["6.6 per nm², or 8/5 for each (1×1) cell of the unreconstructed face", "8.2 per nm², or 2 for each (1×1) cell of the unreconstructed face", "12.3 per nm², or 3 for each (1×1) cell of the unreconstructed face"], "about": "r²SCAN+rVV10, on the lowest structures that a search on learned potentials and DFT's relaxations found. A mean or a change counts from the starting surface. RPBE, rev-vdW-DF2 and HSE06 are single points on the r²SCAN+rVV10 structures and lattice, and of those only rev-vdW-DF2 has dispersion. The cell keeps the untreated lattice, so a modified layer can be strained. Energies have no zero-point, thermal or spin–orbit terms, and none is a barrier. These values haven't been checked against measurements. A rebuilt layer's shift of levels depends on the structure that its search ended in, which all the methods share. In 76 such layers a second search moved it by a mean 22% (0.24 eV) in r²SCAN+rVV10, and by up to 2 eV, with a change of sign. It moved 78 plain overlayers' shifts by a mean 4%, and seven of those by 0.05 to 0.5 eV."}], "members": [{"member": "0.8 per nm², or 1/5 for each (1×1) cell of the unreconstructed face", "r²SCAN+rVV10": 0.54, "RPBE": 0.54, "rev-vdW-DF2": 0.5, "HSE06": 0.56}, {"member": "1.6 per nm², or 2/5 for each (1×1) cell of the unreconstructed face", "r²SCAN+rVV10": 0.99, "RPBE": 0.98, "rev-vdW-DF2": 0.92, "HSE06": 1.03}, {"member": "4.1 per nm², or 1 for each (1×1) cell of the unreconstructed face", "r²SCAN+rVV10": 1.88, "RPBE": 1.85, "rev-vdW-DF2": 1.72, "HSE06": 1.95}, {"member": "6.6 per nm², or 8/5 for each (1×1) cell of the unreconstructed face", "r²SCAN+rVV10": 1.88, "RPBE": 1.83, "rev-vdW-DF2": 1.68, "HSE06": 1.95}, {"member": "8.2 per nm², or 2 for each (1×1) cell of the unreconstructed face", "r²SCAN+rVV10": 2.61, "RPBE": 2.57, "rev-vdW-DF2": 2.39, "HSE06": 2.69}, {"member": "12.3 per nm², or 3 for each (1×1) cell of the unreconstructed face", "r²SCAN+rVV10": 2.64, "RPBE": 2.6, "rev-vdW-DF2": 2.41, "HSE06": 2.73}], "agreement": {"margin": 0.03, "all methods": {"on_each_member's_sign": {"agree": 6, "disagree": 0}, "on_each_pair's_order": {"agree": 13, "disagree": 0, "too_close_to_tell": 2}}, "RPBE against r²SCAN+rVV10": {"on_each_member's_sign": {"agree": 6, "disagree": 0}, "on_each_pair's_order": {"agree": 13, "disagree": 0, "too_close_to_tell": 2}, "mean_difference": -0.0283, "mean_absolute_difference_as_percent_of_the_mean_size": 1.6, "mean_absolute_difference_in_changes_between_members_as_percent_of_their_mean_size": 2.3}, "rev-vdW-DF2 against r²SCAN+rVV10": {"on_each_member's_sign": {"agree": 6, "disagree": 0}, "on_each_pair's_order": {"agree": 13, "disagree": 0, "too_close_to_tell": 2}, "mean_difference": -0.153, "mean_absolute_difference_as_percent_of_the_mean_size": 8.7, "mean_absolute_difference_in_changes_between_members_as_percent_of_their_mean_size": 9.4}, "HSE06 against r²SCAN+rVV10": {"on_each_member's_sign": {"agree": 6, "disagree": 0}, "on_each_pair's_order": {"agree": 13, "disagree": 0, "too_close_to_tell": 2}, "mean_difference": 0.0617, "mean_absolute_difference_as_percent_of_the_mean_size": 3.5, "mean_absolute_difference_in_changes_between_members_as_percent_of_their_mean_size": 3.1}}}, {"quantity": "the energy to take off H₂O(g), in eV", "methods_and_checks": ["r²SCAN+rVV10. Each value is one local removal from the lowest structure that a search found, with ligands from within 5 Å. What stays behind was only relaxed, so a value is an upper bound, and can jump by several eV between members with the atom that was within reach and how well its hole heals. All the methods share those structures, so their agreement doesn't make such a jump a trend in etching. None has been checked against a measurement. RPBE, rev-vdW-DF2 and HSE06 are single points on the r²SCAN+rVV10 structures and lattice, and of those only rev-vdW-DF2 has dispersion. The cell keeps the untreated lattice, so a modified layer can be strained. Energies have no zero-point, thermal or spin–orbit terms, and none is a barrier."], "members": [{"member": "1.6 per nm², or 2/5 for each (1×1) cell of the unreconstructed face", "note": "Bonds cut: 3 Al–O and 2 O–H. It had none of its 2 ligands, and took 2 from other atoms.", "r²SCAN+rVV10": 3.0, "RPBE": 2.16, "rev-vdW-DF2": 2.75, "HSE06": 2.66}, {"member": "4.1 per nm², or 1 for each (1×1) cell of the unreconstructed face", "note": "Bonds cut: 3 Al–O and 1 O–H. It had 1 of its 2 ligands, and took 1 from other atoms.", "r²SCAN+rVV10": 3.35, "RPBE": 2.37, "rev-vdW-DF2": 3.05, "HSE06": 2.95}, {"member": "6.6 per nm², or 8/5 for each (1×1) cell of the unreconstructed face", "note": "Bonds cut: 3 Al–O and 1 O–H. It had 1 of its 2 ligands, and took 1 from other atoms.", "r²SCAN+rVV10": 2.67, "RPBE": 1.65, "rev-vdW-DF2": 2.4, "HSE06": 2.27}, {"member": "8.2 per nm², or 2 for each (1×1) cell of the unreconstructed face", "note": "Bonds cut: 2 Al–O and 1 O–H. It had 1 of its 2 ligands, and took 1 from other atoms.", "r²SCAN+rVV10": 2.31, "RPBE": 1.8, "rev-vdW-DF2": 2.16, "HSE06": 2.1}, {"member": "12.3 per nm², or 3 for each (1×1) cell of the unreconstructed face", "note": "Bonds cut: 3 Al–O and 1 O–H. It had 1 of its 2 ligands, and took 1 from other atoms.", "r²SCAN+rVV10": 2.47, "RPBE": 1.45, "rev-vdW-DF2": 2.22, "HSE06": 2.06}], "agreement": {"margin": 0.03, "all methods": {"on_each_member's_sign": {"agree": 5, "disagree": 0}, "on_each_pair's_order": {"agree": 8, "disagree": 2}}, "RPBE against r²SCAN+rVV10": {"on_each_member's_sign": {"agree": 5, "disagree": 0}, "on_each_pair's_order": {"agree": 8, "disagree": 2}, "mean_difference": -0.874, "mean_absolute_difference_as_percent_of_the_mean_size": 31.7, "mean_absolute_difference_in_changes_between_members_as_percent_of_their_mean_size": 46.0}, "rev-vdW-DF2 against r²SCAN+rVV10": {"on_each_member's_sign": {"agree": 5, "disagree": 0}, "on_each_pair's_order": {"agree": 10, "disagree": 0}, "mean_difference": -0.244, "mean_absolute_difference_as_percent_of_the_mean_size": 8.8, "mean_absolute_difference_in_changes_between_members_as_percent_of_their_mean_size": 12.3}, "HSE06 against r²SCAN+rVV10": {"on_each_member's_sign": {"agree": 5, "disagree": 0}, "on_each_pair's_order": {"agree": 9, "disagree": 1}, "mean_difference": -0.352, "mean_absolute_difference_as_percent_of_the_mean_size": 12.8, "mean_absolute_difference_in_changes_between_members_as_percent_of_their_mean_size": 17.6}}}, {"quantity": "the energy to take off AlBr₃(g), in eV", "methods_and_checks": ["r²SCAN+rVV10. Each value is one local removal from the lowest structure that a search found, with ligands from within 5 Å. What stays behind was only relaxed, so a value is an upper bound, and can jump by several eV between members with the atom that was within reach and how well its hole heals. All the methods share those structures, so their agreement doesn't make such a jump a trend in etching. None has been checked against a measurement. RPBE, rev-vdW-DF2 and HSE06 are single points on the r²SCAN+rVV10 structures and lattice, and of those only rev-vdW-DF2 has dispersion. The cell keeps the untreated lattice, so a modified layer can be strained. Energies have no zero-point, thermal or spin–orbit terms, and none is a barrier."], "members": [{"member": "4.1 per nm², or 1 for each (1×1) cell of the unreconstructed face", "note": "Bonds cut: 5 Al–O and 3 Al–Br. It had none of its 3 ligands, and took 3 from other atoms.", "r²SCAN+rVV10": 6.46, "RPBE": 4.14, "rev-vdW-DF2": 5.97, "HSE06": 5.29}, {"member": "6.6 per nm², or 8/5 for each (1×1) cell of the unreconstructed face", "note": "Bonds cut: 2 Al–O and 2 Al–Br. It had 2 of its 3 ligands, and took 1 from other atoms.", "r²SCAN+rVV10": 3.17, "RPBE": 0.95, "rev-vdW-DF2": 2.9, "HSE06": 2.0}, {"member": "8.2 per nm², or 2 for each (1×1) cell of the unreconstructed face", "note": "Bonds cut: 1 Al–Br. It had 3 of its 3 ligands already.", "r²SCAN+rVV10": 0.69, "RPBE": -0.15, "rev-vdW-DF2": 0.59, "HSE06": 0.17}, {"member": "12.3 per nm², or 3 for each (1×1) cell of the unreconstructed face", "note": "Bonds cut: 1 Al–Br. It had 3 of its 3 ligands already.", "r²SCAN+rVV10": 0.95, "RPBE": -0.09, "rev-vdW-DF2": 0.86, "HSE06": 0.3}], "agreement": {"margin": 0.03, "all methods": {"on_each_member's_sign": {"agree": 2, "disagree": 2}, "on_each_pair's_order": {"agree": 6, "disagree": 0}}, "RPBE against r²SCAN+rVV10": {"on_each_member's_sign": {"agree": 2, "disagree": 2}, "on_each_pair's_order": {"agree": 6, "disagree": 0}, "mean_difference": -1.6, "mean_absolute_difference_as_percent_of_the_mean_size": 57.0, "mean_absolute_difference_in_changes_between_members_as_percent_of_their_mean_size": 28.8}, "rev-vdW-DF2 against r²SCAN+rVV10": {"on_each_member's_sign": {"agree": 4, "disagree": 0}, "on_each_pair's_order": {"agree": 6, "disagree": 0}, "mean_difference": -0.238, "mean_absolute_difference_as_percent_of_the_mean_size": 8.4, "mean_absolute_difference_in_changes_between_members_as_percent_of_their_mean_size": 7.0}, "HSE06 against r²SCAN+rVV10": {"on_each_member's_sign": {"agree": 4, "disagree": 0}, "on_each_pair's_order": {"agree": 6, "disagree": 0}, "mean_difference": -0.877, "mean_absolute_difference_as_percent_of_the_mean_size": 31.1, "mean_absolute_difference_in_changes_between_members_as_percent_of_their_mean_size": 12.6}}}]}